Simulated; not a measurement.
{"formula": "Rb2Bi(IO3)5", "space_group": "Aem2", "property": "Bader charges", "method": {"name": "r²SCAN, with Bader's analysis of the density", "program": "our DFT code", "known_error": "In our tests on over 100 crystals, our DFT code's and VASP's mean charges of an element differed by 0.01 e in the median, and by about 0.3 e at most, in perchlorates, where our DFT code's match a calculation with all the electrons."}, "notes": ["A Bader charge is not an oxidation state: in a salt it's usually smaller, and in an alloy it also counts how the atoms share the space.", "Our own script averages the atoms' charges, and gives any maximum of the density on a bond between two like atoms of a non-metal or metalloid to those atoms.", "The values leave out spin–orbit coupling.", "The remaining notes are on the crystal's structure and ground state.", "With spin–orbit coupling a gap in r²SCAN is usually too narrow, so it needn't be nearer the real one than the gap without."], "caution": "The crystal's structure or ground state is in some doubt; see the notes after the results.", "structure": {"cell": {"a": 8.251, "b": 23.518, "c": 8.299}, "sites": [["Rb", "4a", 0, 0, 0], ["Rb", "4c", 0.4777, 0.25, 0.0111], ["Bi", "4b", 0.5, 0, 0.4098], ["I", "4c", 0.0565, 0.25, 0.4608], ["I", "8d", 0.2394, 0.134, 0.7696], ["I", "8d", 0.2708, 0.1065, 0.2589], ["O", "4c", 0.0984, 0.25, 0.677], ["O", "8d", 0.0658, 0.0813, 0.2434], ["O", "8d", 0.1868, 0.1647, 0.9635], ["O", "8d", 0.1947, 0.1929, 0.4072], ["O", "8d", 0.2832, 0.0619, 0.8388], ["O", "8d", 0.3141, 0.0816, 0.464], ["O", "8d", 0.3788, 0.0425, 0.1773], ["O", "8d", 0.4416, 0.1632, 0.7517]], "relaxed_in": "r²SCAN", "starting_structure": "a measured one from the Crystallography Open Database"}, "values": {"mean_charges_e": {"Rb": 0.89, "Bi": 2.12, "I": 2.69, "O": -1.16}, "mean_basin_volumes_Å3": {"Rb": 26.3, "Bi": 16.9, "I": 16.7, "O": 16.6}}, "ground_state": {"method": "r²SCAN", "program": "our DFT code", "energy_above_hull_meV_per_atom": 0, "magnetic_order": "none"}, "notes_on_the_results": {"notes": ["The remaining notes are on the crystal's structure and ground state.", "The ground state's band edges weren't searched for again with spin–orbit coupling, so its gap with that may be too wide.", "Without spin–orbit coupling, a wide gap in r²SCAN of an oxide of Bi is typically within about 10% of the measured edge of absorption."]}, "run_times": {"this_property": ["Our DFT code, r²SCAN single point with Bader charges (46 atoms, 75 k-points): 52 s on 16 vCPUs (AMD EPYC)."]}}